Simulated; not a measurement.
{"fragment": "Zr(C2H4)F3", "formula": "ZrC2H4F3", "face": "D0₂₃-ZrAl₃(110)", "about": "Part of a network of reactions for the thermal atomic layer deposition of ZrAl3 on itself. The slab was cut from the crystal at rev-vdW-DF2's lattice (a = 4.007, c = 17.296 Å), and is 8.6 Å thick, with its lowest 57% of atoms held and Al outermost. In rev-vdW-DF2 it had the lowest surface energy of 26 endings of 5 low-index faces that aren't polar, each in its smallest cell, at chemical potentials midway between those of the film's equilibria with its two neighbouring solids. In rev-vdW-DF2's tests of this slab with Cl, CO and an adatom, a finer k-mesh than the energies' moved an energy of adsorption by up to 0.03 eV (1.9%), a wider cell (where the site was the same) by 0.01 eV (0.7%), and more held layers by 0.05 eV (3.6%), where the percentages are of those energies' mean size. The film is taken to be this form of the crystal, though it may grow in another, or be amorphous.", "method": "Plane-wave PAW DFT. rev-vdW-DF2 made the structures and vibrations, from starts that learned potentials proposed, and r²SCAN+rVV10, optB88-vdW and RPBE are single points on those structures. optB88-vdW is close kin to rev-vdW-DF2, so their agreement shows little, and RPBE has no dispersion, so it binds large fragments too weakly. A star marks what is adsorbed. Each fragment is alone in its cell on a clean face, where a film that grows is crowded and rough. Energies are electronic, with no zero-point energy unless they say so. The slab is Al66Zr18, with its lowest 48 atoms held, in a cell of 1.47 nm² by 25 Å, with a dipole correction. Its k-mesh is 2×2 shifted for structures and 3×3 shifted for energies, which are extrapolated from a Gaussian smearing of 0.2 eV. Each energy had a search for lower electronic states. rev-vdW-DF2's also tested for a magnet, and the other methods have spin only where it found one. Free molecules and solids were relaxed in rev-vdW-DF2 too, in cells and meshes of their own, and each method has one cutoff for them and the slab. Atoms count as bonded within 1.22 times the sum of their covalent radii plus 0.1 Å, and hollows of different stacking aren't told apart. Wavenumbers are with the slab held still, so by the reduced mass the stretch of a bond to one of its atoms is too low, by up to about half where that atom is much the lighter.", "search": "The learned potential PET-MAD relaxed 112 starts, which were made by docking it at random sites. It then tried 96 changes to the lowest. Another learned potential relaxed 144 more starts. DFT relaxed 5 of the proposed structures.", "known_errors": ["Against 9 binding energies of H, O and small molecules on Ru, Rh and Ir, derived from measurements, the mean absolute error was 0.33 eV (29% of the mean size) in rev-vdW-DF2, 0.49 (43%) in r²SCAN+rVV10, 0.33 (29%) in optB88-vdW and 0.29 (25%) in RPBE. In rev-vdW-DF2, all of them were too strong. RPBE's error is mostly that of NH₃ and two alkanes, which it binds too weakly or not at all. In rev-vdW-DF2, 7 differences between them of over 0.2 eV (0.61 on average) were 25% off, and 100% had the right sign. So rev-vdW-DF2 missed our pass mark (0.2 eV and 25%, with differences under 50% off and 85% right in sign). Trends between faces are barely tested. No measured case had a halogen, a precursor or a large ligand, or was on Mo or a compound.", "In all 26 whole reactions that were checked against tabulated enthalpies (of metal halides, carbonyls and RuO₄), all four methods put the way from the gaseous precursor to the film too far uphill, by a mean 1.6 to 1.9 eV a molecule (47% to 57% of the mean size). Their spread doesn't show this error, and how it's shared among the steps is unknown.", "A random 75 early fragments were searched again, about three times as hard and from another seed. In rev-vdW-DF2 that found a state over 0.1 eV lower (3% of a mean formation energy) in 6 of them, by at most 0.8 eV. The larger ones among them had had about 50 to 65 starts on PET-MAD, where later ones have 112."], "formation_energy_eV": {"reaction": "Zr(solid) + 2 CH4(g) + 3 HF(g) → Zr(C2H4)F3* + 3.5 H2(g)", "rev-vdW-DF2": -5.22, "r²SCAN+rVV10": -5.58, "optB88-vdW": -5.57, "RPBE": -3.81, "range": "1.77 eV, 35% of their mean size (0.36 eV without RPBE)", "signs": "agree"}, "in_rev-vdW-DF2": {"bonded": "Zr to 4 Al and 1 Zr; C to 1 Al (×2); F to 1 Al (×3)", "bonds_to_the_slab_Å": {"Zr1–Al(s)": [2.86, 3.0, 3.02, 3.08], "Zr1–Zr(s)": [2.91], "C2–Al(s)": [2.06], "C5–Al(s)": [2.12], "F8–Al(s)": [1.9], "F9–Al(s)": [1.92], "F10–Al(s)": [1.93]}, "own_bonds_Å": {"Zr1–C5": 2.51, "C2–C5": 1.54, "Zr1–H6": 2.25, "Zr1–F8": 2.14, "Zr1–F9": 2.1, "Zr1–F10": 2.1}, "bader_charge_e": -2.41, "bader_charges_e": {"Zr1": 1.54, "C2": -0.61, "C5": -0.69, "F8": -0.87, "F9": -0.86, "F10": -0.86}, "work_function_eV": {"clean": 4.21, "with_it": 4.05}, "d_band_centre_of_the_bonded_atoms_when_clean_eV": 1.24, "largest_move_of_a_slab_atom_Å": 0.18, "poses_and_their_eV_above_it_on_the_structures_mesh": [["Zr to 4 Al and 1 Zr; C to 1 Al (×2); F to 1 Al (×3)", 0.0], ["Zr to 4 Al and 1 Zr; C to 1 Al; F to 1 Al (×3)", 0.08], ["Zr to 4 Al and 1 Zr; C to 1 Al; F to 1 Al (×3)", 0.13], ["Zr to 5 Al; C to 1 Al; F to 1 Al (×3)", 0.25]], "structure_Å": "Zr1 0.00 0.00 1.40; C2 1.10 3.46 1.93; H3 1.02 4.21 2.74; H4 2.07 2.95 2.04; C5 -0.05 2.43 2.02; H6 0.15 1.70 2.86; H7 -0.98 2.92 2.38; F8 0.11 -2.12 1.66; F9 2.08 -0.14 1.64; F10 -2.05 0.09 1.86; Zr(s) -0.18 -0.01 -1.51; Al(s) -0.72 2.39 0.00; Al(s) -2.68 0.42 0.07; Al(s) 2.50 -0.50 -0.20; Al(s) 0.35 -2.64 -0.15; Al(s) 1.38 4.48 0.16"}, "run_times": ["a search for a fragment's poses with the learned potential PET-MAD (94 atoms): 1,141 s on 16 vCPUs (AMD EPYC).", "relaxations with a learned potential, and not DFT (94 atoms): 22 s on one shared H100.", "rev-vdW-DF2 relaxation of a slab, 6 runs (84 to 94 atoms): 34 to 228 s each on 16 vCPUs (AMD EPYC, Intel Xeon).", "rev-vdW-DF2 single point on a slab, with a search for lower electronic states, 4 runs (84 to 94 atoms): 63 to 638 s each on 16 vCPUs (AMD EPYC, Intel Xeon).", "r²SCAN+rVV10 single point on a slab, with a search for lower electronic states, 2 runs (84 to 94 atoms): 99 to 101 s each on 16 vCPUs (AMD EPYC).", "optB88-vdW single point on a slab, with a search for lower electronic states, 2 runs (84 to 94 atoms): 56 to 62 s each on 16 vCPUs (AMD EPYC, Intel Xeon).", "RPBE single point on a slab, with a search for lower electronic states, 2 runs (84 to 94 atoms): 31 to 37 s each on 16 vCPUs (AMD EPYC).", "rev-vdW-DF2 force constants of an adsorbate by finite differences in the DFT code, 2 runs (94 atoms): 317 to 415 s each on 16 vCPUs (AMD EPYC)."]}